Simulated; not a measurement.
{"formula": "Rb3La2PuO6", "space_group": "C2/m", "property": "band gap", "method": {"name": "HSE06, without phonons or spin–orbit coupling", "program": "dft", "known_error": "We have no test on such magnets, and in our tests on four magnetic dioxides of actinides HSE06 missed the measured gap by 0.3 eV on average."}, "notes": ["Whether the gap is direct is judged in the zone of the magnetic cell, which is twice as large as the crystal's primitive cell and folds its bands.", "Spin–orbit coupling, which is left out, splits a partly filled f shell, and may change this gap markedly.", "The remaining notes are on the crystal's structure and ground state.", "A partly filled 5f shell has several states in r²SCAN, and a calculation can end in one that is up to 0.1 eV per atom above the lowest, with another gap and another ranking of the magnetic orders.", "r²SCAN puts the filled 5f levels of plutonium too high and the empty ones too low, so the real gap may be much wider than r²SCAN's, as it was by 1.5 to 2 eV in our tests of three dioxides.", "r²SCAN can choose the wrong magnetic order, or give one to a crystal that really has none."], "caution": "The crystal's structure or ground state is in some doubt; see the notes after the results.", "values": {"band_gap_eV": 2.38, "gap_type": "direct", "least_direct_gap_eV": 2.38, "band_gap_with_spin_orbit_eV": null}, "structure": {"cell": {"a": 6.418, "b": 11.071, "c": 6.874, "beta": 108.26}, "sites": [["Rb", "2a", 0, 0, 0], ["Rb", "4g", 0, 0.334, 0], ["La", "4h", 0, 0.1664, 0.5], ["Pu", "2d", 0, 0.5, 0.5], ["O", "4i", 0.2342, 0, 0.6823], ["O", "8j", 0.2235, 0.3374, 0.6811]], "relaxed_in": "r²SCAN", "starting_structure": "a calculated one from the Alexandria database"}, "ground_state": {"method": "r²SCAN", "program": "dft", "energy_above_hull_meV_per_atom": 5, "band_gap_eV": 0.92, "band_gap_with_spin_orbit_eV": 0.71, "magnetic_order": "antiferromagnetic"}, "notes_on_the_results": {"notes": ["HSE06 with spin–orbit coupling isn't set up here for magnets. The change that the coupling makes in r²SCAN would leave a gap of 2.17 eV, but what it does to this partly filled shell there needn't hold in HSE06.", "The remaining notes are on the crystal's structure and ground state.", "The ground state's moments on plutonium are the spins alone, without the orbital moments that spin–orbit coupling brings. The real moments on plutonium, and their order, may be quite different, or they may vanish."]}, "run_times": {"this_property": ["HSE06 single point with band energies, 2 runs (24 atoms, 18 k-points, bands at 6 k-points, spin-polarised): 23 to 27 min each on 16 vCPUs (Intel Xeon).", "PBEsol+U single point, 2 runs (24 atoms, 8 k-points, spin-polarised): 22 to 52 s each on 4 vCPUs (AMD EPYC).", "PBEsol+U search for the lowest filling of the orbitals (24 atoms, 8 k-points, spin-polarised, light settings): 4.2 min on 4 vCPUs (AMD EPYC).", "Together these used 14 vCPU-hours."]}}